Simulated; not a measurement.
{"formula": "YZrTe3", "space_group": "C2/m", "property": "electric field gradients and quadrupole couplings", "method": {"name": "r²SCAN+rVV10", "program": "dft", "known_error": "In our tests on 74 crystals, 83 quadrupole couplings of various elements lay typically 10% from the measured ones, and within 25% four times in five, though small ones can be far off."}, "notes": ["The gradients are for atoms at rest. Vzz is the tensor's principal value of largest size. A coupling is the size of eQVzz/h, for the isotope's tabulated quadrupole moment Q (Stone, IAEA, INDC(NDS)-0833, 2021). A site's number counts its element's sites in the structure's order.", "Spin–orbit coupling is left out, which can move the gradients at and beside Te. In our tests it moved some heavy elements' by next to nothing, and Bi's in Bi₂Se₃ by over half."], "caution": "Some of these results are doubtful; see the notes after them.", "values": {"sites": {"Y": {"Vzz_1e21_V_per_m2": 1.73, "asymmetry": 0.83}, "Zr": {"Vzz_1e21_V_per_m2": 1.74, "asymmetry": 0.69, "Vzz_axis": "at 81° to its shortest bond (to Te)", "isotope": "91Zr", "quadrupole_coupling_size_MHz": 7.4, "highest_NQR_line_MHz": 2.06}, "Te1": {"Vzz_1e21_V_per_m2": -9.56, "asymmetry": 0.01}, "Te2": {"Vzz_1e21_V_per_m2": -4.26, "asymmetry": 0.5}}}, "structure": {"cell": {"a": 7.227, "b": 12.516, "c": 7.264, "beta": 109.93}, "sites": [["Y", "4g", 0, 0.1683, 0], ["Zr", "4h", 0, 0.3327, 0.5], ["Te", "4i", 0.2631, 0, 0.2544], ["Te", "8j", 0.245, 0.1587, 0.7352]], "relaxed_in": "r²SCAN+rVV10", "starting_structure": "a calculated one from the Alexandria database"}, "ground_state": {"method": "r²SCAN+rVV10", "program": "dft", "energy_above_hull_meV_per_atom": 93, "magnetic_order": "none"}, "notes_on_the_results": {"notes": ["At Y, Te1 and Te2, a coarser mesh of k-points may change the gradient by up to a quarter, or by 0.04 × 10²¹ V/m² where it is small.", "Where the asymmetry is near 1, Vzz's sign and axis say little."]}, "run_times": {"this_property": ["r²SCAN+rVV10 single point with electric field gradients, 2 runs (10 atoms): 25 s (600 k-points) and 67 s (1,584 k-points) on 16 vCPUs."]}}